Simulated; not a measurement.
{"formula": "CoAuZn5", "space_group": "P4/mmm", "property": "magnetic moments under pressure", "method": {"name": "r²SCAN, from cells of slightly less and more volume with the shape and atoms relaxed, at 0 K", "program": "dft", "known_error": "In our tests of r²SCAN on three strongly magnetic metals, the net moment's fall with pressure was within 12% of the measured one in two of them, but three times too small in YFe₂, and in 29 crystals whose d ln m/d ln V was 1 or more, another meta-GGA found no magnetic order in half, and typically differed by a factor of two in the rest."}, "notes": ["The values leave out spin–orbit coupling.", "The remaining notes are on the crystal's structure and ground state.", "r²SCAN puts the magnetic metals Cr, Fe and Co too low in energy beside many of their compounds, so one that has been made can seem unstable, most of all where that element is among its competing phases.", "r²SCAN can give a metal moments that are too large, or that the real one lacks, and can choose the wrong order."], "caution": "Some of these results are doubtful; see the notes after them.", "structure": {"cell": {"a": 3.644, "c": 7.758}, "sites": [["Co", "1a", 0, 0, 0], ["Au", "1d", 0.5, 0.5, 0.5], ["Zn", "1c", 0.5, 0.5, 0], ["Zn", "4i", 0, 0.5, 0.251]], "relaxed_in": "r²SCAN", "starting_structure": "a calculated one from the Alexandria database"}, "values": {"log_moment_slope_with_log_volume": null, "hydrostatic_bulk_modulus_GPa": null}, "ground_state": {"method": "r²SCAN", "program": "dft", "energy_above_hull_meV_per_atom": 79, "magnetic_order": "antiferromagnetic"}, "notes_on_the_results": {"notes": ["Under pressure the cell's shape doesn't follow smoothly, so the numbers that follow may be far off, and don't count as results. With 2% less and more volume (steps of 0.02 in ln V), and the shape and atoms relaxed, in the same magnetic order, the pressure changes by +2.14 and −1.82 GPa, which is a bulk modulus of 99.0 GPa. Each 1% of volume changes a by 0.53% and c by −0.06%. The integral of the spin density's size, which is 0.26 μB per atom, changes by −3.67% when squeezed and by +3.55% when stretched, so d ln m/d ln V is 1.81."]}, "run_times": {"this_property": ["r²SCAN relaxation in a fixed cell, 7 runs (14 atoms, 484 k-points, spin-polarised): from 18 s (1 step) to 55 s (3 steps) on 16 vCPUs, summing to 5.2 min."]}}